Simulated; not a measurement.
{"formula": "AgZn2AlSe4", "space_group": "I-42m", "property": "vacancy", "of": {"defect": "Zn vacancy", "charge": 0}, "method": {"name": "r²SCAN supercell, relaxed in a fixed cell", "program": "dft", "known_error": "In 25 pure metals the vacancy's energy was 0.3 eV from the measured one on average and up to 1.1 eV off, and five vacancies other than O's in compounds with a gap were 0.2 to 1.1 eV too low; no alloy or metallic compound was checked, and of magnetic compounds only two oxides, whose O vacancies were 0.3 and 0.9 eV too high."}, "notes": ["It is in a supercell of 64 atoms that repeats every 11.6 Å.", "In the compound the chemical potential of Zn is at most its element's, and wherever it is lower, the vacancy costs less by as much.", "This functional tends to spread holes that may really be localised, with a distortion and a deep level, and no starting structure was made to localise a single one.", "Only the neutral defect was calculated, though in a crystal with a gap a charged one may cost less.", "The remaining notes are on the crystal's structure and ground state.", "r²SCAN puts Cu's and Ag's filled d levels too high, so such a compound's gap is typically 0.6 to 1.1 eV too narrow, and can close."], "caution": "Some of these results are doubtful; see the notes after them.", "structure": {"cell": {"a": 5.813, "c": 11.202}, "sites": [["Ag", "2a", 0, 0, 0], ["Zn", "4d", 0, 0.5, 0.25], ["Al", "2b", 0, 0, 0.5], ["Se", "8i", 0.2328, 0.2328, 0.3714]], "relaxed_in": "r²SCAN", "starting_structure": "a calculated one, made by putting other elements into a structure from the Materials Project or the Crystallography Open Database and relaxing it with the learned potential PET-OMat"}, "values": {"formation_energy_with_its_atom_put_in_its_element_eV": 3.33, "the_same_with_no_atom_moved_eV": 3.5, "element_as": "hcp Zn (space group P6_3/mmc)", "change_of_net_moment_muB": null}, "ground_state": {"method": "r²SCAN", "program": "dft", "energy_above_hull_meV_per_atom": 10, "magnetic_order": "none"}, "notes_on_the_results": {"notes": ["Relaxing moves the nearest atoms: 4 Se by 0.08 Å inwards.", "It has a moment of 1.69 μB. This cell's electrons don't divide between the spins in whole numbers, as a lone defect's would, so its moment is unsure. The crystal's gap in r²SCAN is 1.66 eV, and the vacancy leaves 2.0 holes in the valence band or near it. Electrons or holes crowd the band of so small a cell, and an estimate of that, 0.02 eV, has been taken off the energy.", "A learned potential (PET-OMat) gave DFT its first guess, and found no other low minimum by pushing the atoms around this vacancy. Two further starting structures for DFT had a new bond between two of the vacancy's anions. Those gave no clearly lower form. Also relaxed: the same site from a starting structure with bonded anions, 0.56 eV higher (its largest move is Se's 0.84 Å and its shortest new contact is Se–Se at 2.44 Å); the same site from a starting structure with bonded anions, 0.75 eV higher (its largest move is Se's 1.13 Å and its shortest new contact is Se–Se at 2.47 Å). A hybrid might put the form with bonded anions lowest, since a functional without exact exchange favours holes that are spread out. HSE with 34.5% exact exchange and spin–orbit coupling puts the Te–Te pair of CdTe's Cd vacancy 0.52 eV under the tetrahedral form (Kavanagh et al., arXiv:2103.00984)."]}, "run_times": {"this_property": ["The learned potential PET-OMat, relaxations of a supercell with a vacancy (63 atoms, 1 defect position): 48 s on 16 vCPUs (AMD EPYC).", "r²SCAN relaxation in a fixed cell, 5 runs (9 k-points): from 37 s (64 atoms, 4 steps) to 96 s (63 atoms, 8 steps) on 16 vCPUs (AMD EPYC), summing to 5.4 min.", "r²SCAN single point, 10 runs (63 atoms, spin-polarised): from 27 s to 1.8 min (both of those: 9 k-points) on 16 vCPUs (AMD EPYC), summing to 11 min.", "r²SCAN single point, 2 runs (8 atoms): 8 s (72 k-points) and 9 s (128 k-points) on 4 vCPUs (Intel Xeon).", "Together these used 4.6 vCPU-hours.", "Its runs, timed or not, include those on the perfect crystal, but not any shared ones behind its element's energy."]}}